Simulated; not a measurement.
{"step": "CH4* → CH3* + H*", "covered_by": "CH3*, 12 in the cell, or 8.6 a nm²", "face": "Al₃Ti(110)", "about": "Part of a network of reactions for the thermal atomic layer deposition of Al3Ti on itself. The slab was cut from the crystal at rev-vdW-DF2's lattice (a = 3.833, c = 8.610 Å), and is 8.1 Å thick, with its lowest 57% of atoms held and Al outermost. In rev-vdW-DF2 it had the lowest surface energy of 23 endings of 9 low-index faces that aren't polar, each in its smallest cell, at chemical potentials midway between those of the film's equilibria with its two neighbouring solids. In rev-vdW-DF2's tests of this slab with Cl, CO and an adatom, a finer k-mesh than the energies' moved an energy of adsorption by up to 0.03 eV (1.9%), a wider cell (where the site was the same) by 0.007 eV (0.5%), and more held layers by 0.07 eV (4.5%), where the percentages are of those energies' mean size.", "method": "Plane-wave PAW DFT in our DFT code. rev-vdW-DF2 made the structures and vibrations, from starts that learned potentials proposed, and r²SCAN+rVV10, optB88-vdW and RPBE are single points on those structures. optB88-vdW is close kin to rev-vdW-DF2, so their agreement shows little. RPBE has no dispersion, so it binds large fragments too weakly, to the slab and to each other. A star marks what is adsorbed. Energies are electronic, with no zero-point energy unless they say so. PET-MAD ran with D3 dispersion. The slab is Al66Ti18, with its lowest 48 atoms held, in a cell of 1.40 nm² by 27.5 Å, with a dipole correction. Its k-mesh is 2×2 shifted for structures and 3×3 shifted for energies, which are extrapolated from a Gaussian smearing of 0.2 eV. Each energy had a search for lower electronic states. rev-vdW-DF2's also tested for a magnet, and the other methods have spin only where it found one. In a bond or a structure the slab's atoms are marked (s) and the layer's (l), and z is from the slab's highest atom under the layer alone. Atoms count as bonded within 1.22 times the sum of their covalent radii plus 0.1 Å, and hollows of different stacking aren't told apart. Wavenumbers are with the slab held still, so by the reduced mass the stretch of a bond to one of its atoms is too low, by up to about half where that atom is much the lighter. The layer is held still too, so the stretch of a heavy atom's bond to one of its light atoms can be several times too low. The layer's copies are spectators, and whatever the equation names is added to them. Every structure has that same count, which stay whole on the slab but are arranged anew, and its energy is taken against the layer alone, as its own search arranged it, which needn't be the lowest way. What is added can squeeze the spectators into the rest of a small cell, which can cost more than on a wide face at this coverage. Only a metal atom that is added, bare or in a complex, may bond to spectators, and not if one of its ligands is their like. Any other bond to one counts as another species, and so as another step. Whether such a layer would form, or last at a process's temperature, isn't tested here. Each reactant and product is at its lowest found, in a cell of its own with the whole layer.", "the_layer_alone_in_rev-vdW-DF2": {"copies_by_their_bonds": {"C to 1 Al": 12}}, "search": "The learned potential PET-MAD began 18 scans and 40 guesses with the bonds half made, tried tops in 112 further arrangements of the spectators, and refined the lowest. Another search began from a low pose of CH4* that DFT had relaxed. DFT tried only the lowest few paths, and a lower one may exist. Moves between sites, of the spectators too, are taken to be faster than the step.", "known_errors": ["Against 15 barriers of small molecules on Ru, Rh, Ir and NiAl, derived from measurements (three are those of functionals that match molecular beams, one of them RPBE), the mean absolute error was 0.41 eV (46% of the mean size) in rev-vdW-DF2, 0.50 (55%) in r²SCAN+rVV10, 0.35 (39%) in optB88-vdW and 0.16 (18%) in RPBE. On average rev-vdW-DF2 put the 7 from the gas 0.56 eV (77%) too low, the 5 splittings on the surface 0.29 eV (31%) too low and the 3 recombinations 0.28 eV (22%) too high. In rev-vdW-DF2, 29 differences between them of over 0.2 eV (0.87 on average) were 58% off, and 86% had the right sign. So rev-vdW-DF2 missed our pass mark (0.2 eV and 25%, with differences under 50% off and 85% right in sign). RPBE met it. Trends between faces are barely tested. No measured case had a halogen, a precursor or a large ligand, or was on Mo or a silicide.", "That check is of clean faces. Among spectators only two values were checked, water's binding among O on Ru and CO's barrier to burning among O on Rh (with 0.44 of a layer, against the measured 0.5), and the mean absolute error was 0.18 eV (20% of the mean size) in rev-vdW-DF2, 0.33 (37%) in r²SCAN+rVV10, 0.18 (21%) in optB88-vdW and 0.27 (30%) in RPBE. These are too few for a pass.", "A lower arrangement may exist. A fragment that is no step's reactant has seldom had such a start.", "Of 161 random states and tops on covered faces, a search twice as long from another seed found one lower by over 0.1 eV for 29 (18%), by 1.12 eV at most, and only a higher one for 25. It found one for 1 of the 2 that had none.", "In 14 random cases with no spin in the narrower cells, VASP's r²SCAN+rVV10 gave the saddles' heights over their two ends within 0.008 eV of this program's on average (1.0% of their mean size), and 0.04 eV at worst."], "outcome": "The top is a saddle that was converged on DFT's forces, with a negative curvature along its mode. DFT relaxations from its two sides gave the structures before and after it. Those could stop at 0.05 eV/Å, so either may be a shelf and no true minimum.", "top_above_the_reactants_eV": {"covered": {"r²SCAN+rVV10": 2.77, "optB88-vdW": 2.9, "RPBE": 3.56}, "clean": {"rev-vdW-DF2": 1.67, "r²SCAN+rVV10": 1.7, "optB88-vdW": 1.71, "RPBE": 1.85}}, "top_above_the_free_molecule_eV": {"covered": {"r²SCAN+rVV10": 2.63, "optB88-vdW": 2.71, "RPBE": 3.61, "signs": "agree"}, "clean": {"rev-vdW-DF2": 1.54, "r²SCAN+rVV10": 1.57, "optB88-vdW": 1.55, "RPBE": 1.9}}, "top_above_the_products_eV": {"covered": {"r²SCAN+rVV10": 1.99, "optB88-vdW": 2.07, "RPBE": 1.96}, "clean": {"rev-vdW-DF2": 1.17, "r²SCAN+rVV10": 1.17, "optB88-vdW": 1.23, "RPBE": 1.12}}, "reaction_energy_eV": {"covered": {"rev-vdW-DF2": 0.79, "r²SCAN+rVV10": 0.78, "optB88-vdW": 0.83, "RPBE": 1.6, "range": "0.82 eV, 82% of their mean size (0.05 eV without RPBE)", "signs": "agree"}, "clean": {"rev-vdW-DF2": 0.5, "r²SCAN+rVV10": 0.53, "optB88-vdW": 0.49, "RPBE": 0.73}}, "rise_of_the_top_from_the_clean_face_eV": {"r²SCAN+rVV10": 1.06, "optB88-vdW": 1.16, "RPBE": 1.72, "signs": "agree"}, "rates": {"about": "By transition-state theory, at kT/h over the highest in free energy of the top and the two sides, with no tunnelling, diffusion or count of equivalent paths. Where two fragments meet, a constant is per site, and is to be multiplied by both coverages. The adsorbate's atoms vibrate harmonically on a rigid slab, with imaginary modes and those under 50 cm⁻¹ raised to that, which understates the entropy of what is loosely bound. They leave out the layer's own vibrations and the entropy of its arrangements.", "°C": [200, 300, 400], "forward": {"rev-vdW-DF2_zero_point_change_to_the_top_eV": -0.11, "rev-vdW-DF2_prefactor_over_the_top_at_300_°C_per_s": "1.2e+10", "log10_rate_constant_per_s": {"rev-vdW-DF2": [-17.9, -13.0, -9.6], "r²SCAN+rVV10": [-18.1, -13.2, -9.8], "optB88-vdW": [-19.5, -14.4, -10.8], "RPBE": [-26.5, -20.2, -15.7], "range": [8.6, 7.2, 6.1], "range_without_RPBE": [1.6, 1.4, 1.2]}}, "backward": {"rev-vdW-DF2_zero_point_change_to_the_top_eV": -0.04, "rev-vdW-DF2_prefactor_over_the_top_at_300_°C_per_s": "1.7e+13", "log10_rate_constant_per_s": {"rev-vdW-DF2": [-7.2, -3.6, -1.0], "r²SCAN+rVV10": [-7.6, -3.9, -1.3], "optB88-vdW": [-8.5, -4.6, -1.9], "RPBE": [-7.3, -3.7, -1.1], "range": [1.3, 1.0, 0.9], "range_without_RPBE": [1.3, 1.0, 0.9]}}, "from_the_gas": {"about": "Of an ideal gas that is trapped at every collision, and then either leaves or takes this step, on 15 sites a nm². It assumes a free way to where the path begins, which may be a ready hole in the layer, so the real chance may be orders of magnitude lower.", "collisions_per_site_and_s_at_10_Pa": [20000.0, 18000.0, 17000.0], "log10_chance_per_collision_if_the_way_in_is_free": {"rev-vdW-DF2": [-29.5, -24.7, -21.4], "r²SCAN+rVV10": [-29.8, -25.0, -21.5], "optB88-vdW": [-30.6, -25.6, -22.1], "RPBE": [-40.3, -33.6, -28.9], "range": [10.8, 8.9, 7.5], "range_without_RPBE": [1.1, 0.9, 0.7]}}}, "in_rev-vdW-DF2": {"apart": {"CH4*": "it lies clear of the slab", "CH3*": "C to 1 Al", "H*": "H to 2 Al and 1 Ti"}, "along_the_path": {"before": {"parting_C1–H4_Å": 1.1, "bonded": "it lies clear of the slab"}, "top": {"eV_against_the_top_on_the_structures_mesh": 0.0, "parting_C1–H4_Å": 1.56, "bonded": "C to 1 Al; H to 1 Al"}, "after": {"eV_against_the_top_on_the_structures_mesh": -1.51, "parting_C1–H4_Å": 2.83, "bonded": "C to 1 Al; H to 2 Al and 1 Ti"}}, "at_the_top": {"bonds_to_the_slab_Å": {"C1–Al(s)": [2.26], "H4–Al(s)": [1.75]}, "own_bonds_Å": {"C1–H2": 1.09, "C1–H3": 1.1, "C1–H5": 1.1}, "bader_charge_e": "not given, as its basins were doubtful", "work_function_eV": {"the_layer_alone": 4.4, "with_it": 4.28}, "wavenumbers_cm-1": "1370i 111 271 295 375 521 705 848 1120 1354 1409 1475 2964 3031 3122", "to_the_nearest_spectators_Å": ["H3–H(l) 1.75", "H5–H(l) 1.80", "H5–H(l) 2.20"], "structure_Å": "C1 0.00 0.00 1.73; H2 -1.02 0.06 2.11; H3 0.55 -0.79 2.25; H4 0.01 0.58 0.28; H5 0.50 0.94 1.98; Al(s) -0.33 -1.05 -0.25; H(l) 1.49 -2.25 1.98; H(l) 2.13 1.15 1.22; H(l) 1.12 3.03 2.26"}}, "doubts": ["Some of these results are doubtful; see the notes after them."], "notes_on_the_results": {"doubts": ["CH4*, with the layer, moves an atom of the slab by about 1.75 Å, so it doesn't simply lie on the face as that was cut.", "In rev-vdW-DF2 2 of 5 starts of CH4* didn't stay as they were. The lowest of those moved an atom of the surface by 2.2 Å, 0.13 eV above the given state.", "CH3*, with the layer, moves an atom of the slab by about 1.57 Å, so it doesn't simply lie on the face as that was cut.", "In rev-vdW-DF2 4 of 5 starts of CH3* didn't stay as they were. The lowest of those moved an atom of the surface by 2.1 Å, 1.25 eV below the given state, which may be short-lived.", "H*, with the layer, moves an atom of the slab by about 1.76 Å, so it doesn't simply lie on the face as that was cut.", "The top, with the layer, moves an atom of the slab by about 1.79 Å, so it doesn't simply lie on the face as that was cut.", "The layer itself may not last. In rev-vdW-DF2 a structure of it in which one of the slab's atoms left its site lay 0.73 eV lower, and was set aside."]}, "run_times": ["a search for a fragment's layers with the learned potential PET-MAD (172 atoms): 10,396 s on 16 vCPUs (AMD EPYC).", "anneals by molecular dynamics, and relaxations with a learned potential, and not DFT (132 atoms): 80 s on one shared H100.", "relaxations with a learned potential, and not DFT (132 atoms): 3 s on one shared H100.", "rev-vdW-DF2 relaxation of a slab in our DFT code, 5 runs (132 atoms): 74 to 495 s each on 16 vCPUs (AMD EPYC, Intel Xeon).", "rev-vdW-DF2 single point on a slab in our DFT code, with a search for lower electronic states, 6 runs (132 to 137 atoms): 34 to 566 s each on 16 vCPUs (AMD EPYC, Intel Xeon).", "a search for a fragment's poses with the learned potential PET-MAD (89 atoms): 87 s on 16 vCPUs (AMD EPYC).", "a search for a step's saddles with the learned potential PET-MAD, 4 runs (89 to 137 atoms): 714 to 3,981 s each on 16 vCPUs (AMD EPYC, Intel Xeon).", "a search for a fragment's poses among spectators with the learned potential PET-MAD (137 atoms): 583 s on 16 vCPUs (AMD EPYC).", "rev-vdW-DF2 search for a saddle and its ends in our DFT code, with the learned potential PET-MAD choosing the steps, 3 runs (137 atoms): 973 to 6,465 s each on 16 vCPUs (Intel Xeon).", "r²SCAN+rVV10 single point on a slab in our DFT code, with a search for lower electronic states, 3 runs (132 to 137 atoms): 198 to 288 s each on 16 vCPUs (AMD EPYC, Intel Xeon).", "optB88-vdW single point on a slab in our DFT code, with a search for lower electronic states, 3 runs (132 to 137 atoms): 86 to 120 s each on 16 vCPUs (Intel Xeon).", "RPBE single point on a slab in our DFT code, with a search for lower electronic states, 3 runs (132 to 137 atoms): 38 to 70 s each on 16 vCPUs (AMD EPYC, Intel Xeon).", "rev-vdW-DF2 relaxation of a held top in our DFT code, with the learned potential PET-MAD choosing the steps (137 atoms): 511 s on 16 vCPUs (Intel Xeon).", "rev-vdW-DF2 force constants of an adsorbate by finite differences in our DFT code (137 atoms): 845 s on 16 vCPUs (Intel Xeon)."]}